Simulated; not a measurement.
{"formula": "Y2CoIr3Ga4", "space_group": "P-4m2", "property": "magnetic moments under pressure", "method": {"name": "r²SCAN, from cells of slightly less and more volume with the shape and atoms relaxed, at 0 K", "program": "dft", "known_error": "In our tests of r²SCAN on three strongly magnetic metals, the net moment's fall with pressure was within 12% of the measured one in two of them, but three times too small in YFe₂, and in 29 crystals whose d ln m/d ln V was 1 or more, another meta-GGA found no magnetic order in half, and typically differed by a factor of two in the rest."}, "notes": ["The values leave out spin–orbit coupling.", "The remaining notes are on the crystal's structure and ground state.", "r²SCAN puts the magnetic metals Cr, Fe and Co too low in energy beside many of their compounds, so one that has been made can seem unstable, most of all where that element is among its competing phases."], "caution": "The crystal's structure or ground state is in some doubt; see the notes after the results.", "structure": {"cell": {"a": 4.146, "c": 10.191}, "sites": [["Y", "2g", 0, 0.5, 0.2352], ["Co", "1a", 0, 0, 0], ["Ir", "1b", 0.5, 0.5, 0], ["Ir", "2g", 0, 0.5, 0.6369], ["Ga", "1c", 0.5, 0.5, 0.5], ["Ga", "1d", 0, 0, 0.5], ["Ga", "2g", 0, 0.5, 0.8776]], "relaxed_in": "r²SCAN", "starting_structure": "a calculated one from the Alexandria database"}, "values": {"log_moment_slope_with_log_volume": 8.65, "hydrostatic_bulk_modulus_GPa": 141}, "ground_state": {"method": "r²SCAN", "program": "dft", "energy_above_hull_meV_per_atom": 81, "magnetic_order": "antiferromagnetic"}, "notes_on_the_results": {"notes": ["With 2% less and more volume (steps of 0.02 in ln V), and the shape and atoms relaxed, in the same magnetic order, the pressure changes by +2.94 and −2.69 GPa, which is a bulk modulus of 141 GPa. Each 1% of volume changes a by 0.43% and c by 0.15%.", "The integral of the spin density's size, which is 0.11 μB per atom, changes by −19.23% when squeezed and by +15.39% when stretched, so d ln m/d ln V is 8.65.", "The remaining notes are on the crystal's structure and ground state.", "Only some starts reach its moments, and DFT often gives such a metal moments that the real one lacks, so this one's may not be real."]}, "run_times": {"this_property": ["r²SCAN relaxation in a fixed cell, 10 runs (40 atoms, 144 k-points, spin-polarised): from 7.8 min to 22 min (both of those: 3 steps) on 16 vCPUs (Intel Xeon), summing to 2.0 h."]}}